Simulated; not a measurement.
{"formula": "C12H6N4O2Zn", "space_group": "Pc", "property": "second-order optical susceptibility", "method": {"name": "r²SCAN perturbation theory to third order, for the electrons at low frequency with the ions held, on the structure from r²SCAN+rVV10", "program": "The DFT code, with our own scripts for the figures over directions", "known_error": "In our tests on 17 crystals with gaps over 1.5 eV in r²SCAN, a main entry was typically 15% from the one measured with infrared light and at worst 3 times it, in NaNO₂, and small entries were far rougher."}, "notes": ["The response has local fields but no excitons, and keeps r²SCAN's own gap, which is about 2.6 eV on its k-mesh, though a mesh can miss the band edges.", "d is half of χ⁽²⁾, in Voigt's notation with x along a, y along b and z normal to both. Symmetry, and Kleinman's at low frequency, gives the entries that aren't listed, and all change sign in the inverted crystal.", "A powder's d is Kurtz and Perry's root mean square over orientations, which ignores phase matching. The largest d is a size, without its sign.", "Miller's ratio is the powder's d over the cube of the mean linear susceptibility.", "The groups that contain hydrogen are held in one orientation here. In a real crystal such groups often turn or are disordered, which can average their share of the effect away.", "A direction in square brackets is a lattice vector's.", "r²SCAN can make the gap of an oxide of Zn far too narrow and the electrons' response too large, as in our tests it made ZnO's d₃₃ three times what Zu et al. (arXiv:2304.14532) measured.", "The remaining notes are on the crystal's structure and ground state.", "The gap in r²SCAN+rVV10 is typically 20 to 30% too narrow, by our tests."], "values": {"powder_d_pm_per_V": 2.08, "largest_d_with_pump_and_harmonic_polarised_alike_pm_per_V": 3.68, "light_polarised_for_that_d": "along [2 2 −1]", "d_pm_per_V": {"d12": -2.56, "d32": 1.95, "d11": 0.71, "d33": 0.31, "d13": -0.06, "d31": 0.02}, "refractive_indices_for_light_polarised": {"at θ = 41° from z and φ = 0° from x": 1.505, "at θ = 49° from z and φ = 180° from x": 1.842, "along b": 2.073}, "miller_ratio_pm_per_V": 0.167}, "structure": {"cell": {"a": 4.766, "b": 10.628, "c": 10.413, "beta": 100.11}, "sites": [["Zn", "2a", -0.0048, 0.1453, -0.0009], ["C", "2a", 0.0223, 0.041, 0.7297], ["C", "2a", 0.0879, 0.7317, 0.2223], ["C", "2a", 0.1439, 0.5015, 0.2208], ["C", "2a", 0.1538, 0.1503, 0.6805], ["C", "2a", 0.2046, 0.3774, 0.6764], ["C", "2a", 0.2509, 0.3965, 0.1707], ["C", "2a", 0.3404, 0.1382, 0.5892], ["C", "2a", 0.3864, 0.6348, 0.0817], ["C", "2a", 0.4247, 0.4079, 0.0743], ["C", "2a", 0.4509, 0.2434, 0.5403], ["C", "2a", 0.4966, 0.475, 0.5332], ["C", "2a", 0.5352, 0.2932, 0.0195], ["O", "2a", 0.398, 0.1908, 0.0115], ["O", "2a", 0.7757, 0.301, 0.9837], ["N", "2a", 0.8126, 0.0776, 0.3524], ["N", "2a", 0.83, 0.1407, 0.2488], ["N", "2a", 0.9311, 0.0364, 0.8442], ["N", "2a", 0.9605, 0.0691, 0.1692], ["H", "2a", 0.0107, 0.4934, 0.2949], ["H", "2a", 0.2059, 0.3041, 0.2061], ["H", "2a", 0.3986, 0.0457, 0.5583], ["H", "2a", 0.5924, 0.233, 0.4701], ["H", "2a", 0.6355, 0.4672, 0.4616], ["H", "2a", 0.9368, 0.2796, 0.788]], "relaxed_in": "r²SCAN+rVV10", "starting_structure": "a measured one from the Crystallography Open Database"}, "ground_state": {"method": "r²SCAN+rVV10", "program": "dft", "energy_above_hull_meV_per_atom": 232, "magnetic_order": "none"}, "run_times": {"this_property": ["r²SCAN DFPT Raman tensors and χ⁽²⁾ with their ground state (50 atoms, 45 k-points, further k-points of its own for the field's response): 7.6 min on 16 vCPUs (Intel Xeon)."]}}